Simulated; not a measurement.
{"formula": "Cs2Al2Sb2O7", "space_group": "P-3m1", "property": "band gap under pressure", "method": {"name": "r²SCAN, from cells of slightly less and more volume with the shape and atoms relaxed, at 0 K", "program": "dft", "known_error": "In our tests of r²SCAN on nine mostly stiff crystals without moments, the gap's dE/d ln V was on average 1.0 eV from the measured one and its dE/dP 7 meV per GPa, though a soft crystal's error per GPa can be many times that."}, "notes": ["The slopes leave out spin–orbit coupling, which can change them.", "The remaining notes are on the crystal's structure and ground state.", "The gap in r²SCAN is typically 20 to 30% too narrow, by our tests."], "caution": "Some of these results are doubtful; see the notes after them.", "structure": {"cell": {"a": 5.726, "c": 8.96}, "sites": [["Cs", "2d", "1/3", "2/3", 0.4024], ["Al", "2c", 0, 0, 0.1906], ["Sb", "2d", "1/3", "2/3", 0.8546], ["O", "1a", 0, 0, 0], ["O", "6i", 0.1671, 0.8329, 0.7372]], "relaxed_in": "r²SCAN", "starting_structure": "a calculated one from the Materials Project"}, "values": {"gap_slope_with_pressure_meV_per_GPa": -29.0, "gap_slope_with_log_volume_eV": 1.09, "least_direct_gap_slope_with_log_volume_eV": 0.78, "hydrostatic_bulk_modulus_GPa": 37.7}, "ground_state": {"method": "r²SCAN", "program": "dft", "energy_above_hull_meV_per_atom": 0, "band_gap_eV": 4.02, "band_gap_with_spin_orbit_eV": 4.02, "magnetic_order": "none"}, "notes_on_the_results": {"notes": ["With 2% less and more volume (steps of 0.02 in ln V), and the shape and atoms relaxed, the pressure changes by +0.82 and −0.69 GPa, which is a bulk modulus of 37.7 GPa. Each 1% of volume changes a by 0.13% and c by 0.73%.", "The r²SCAN gap changes by −23 meV when squeezed and by +21 meV when stretched, so dE/d ln V is 1.09 eV and dE/dP is −29.0 meV per GPa.", "The least direct gap changes by −16 meV when squeezed and by +15 meV when stretched, so its dE/d ln V is 0.78 eV and its dE/dP is −20.6 meV per GPa.", "A slope of under 1 eV in the volume is within the method's error, so even its sign is unsure."]}, "run_times": {"this_property": ["r²SCAN relaxation in a fixed cell, 5 runs (13 atoms, 240 k-points): from 6 s (2 steps) to 16 s (4 steps) on 16 vCPUs (AMD EPYC), summing to 57 s.", "r²SCAN single point with band energies, 3 runs (13 atoms, 48 k-points, bands at 38 k-points): 11 to 12 s each on 4 vCPUs (AMD EPYC), summing to 35 s.", "Together these used 18 vCPU-minutes."]}}